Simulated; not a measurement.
{"formula": "SrYAuTe3", "space_group": "P2_1/m", "property": "Mössbauer parameters", "of": {"nucleus": "197Au"}, "method": {"name": "r²SCAN+rVV10", "program": "dft", "known_error": "Those of linear gold(I) were 11 to 38% too small, and those of square-planar gold(III) up to 1.9 mm/s off, most of all where the measured one is near zero."}, "notes": ["Spin–orbit coupling is left out, which can move the gradients at and beside Au and Te. In our tests it moved some heavy elements' by next to nothing, and Bi's in Bi₂Se₃ by over half.", "The remaining notes are on the crystal's structure and ground state.", "Without spin–orbit coupling, a narrow gap in r²SCAN+rVV10 of a compound of Sb, Te, Hg or Tl can be too wide as well as too narrow.", "With spin–orbit coupling a gap in r²SCAN+rVV10 is usually too narrow, so it needn't be nearer the real one than the gap without."], "values": {"sites": {"Au": {"isomer_shift_mm_per_s": null, "quadrupole_splitting_mm_per_s": 0.81, "Vzz_1e21_V_per_m2": 7.23, "asymmetry": 0.62, "Vzz_axis": "towards a neighbouring Te"}}}, "structure": {"cell": {"a": 8.578, "b": 4.353, "c": 10.217, "beta": 104.07}, "sites": [["Sr", "2e", 0.2099, 0.25, 0.2756], ["Y", "2e", 0.6832, 0.25, 0.1679], ["Au", "2e", 0.0859, 0.25, 0.5896], ["Te", "2e", 0.076, 0.25, 0.8595], ["Te", "2e", 0.5748, 0.25, 0.8529], ["Te", "2e", 0.7264, 0.25, 0.4704]], "relaxed_in": "r²SCAN+rVV10", "starting_structure": "a calculated one from the Alexandria database"}, "ground_state": {"method": "r²SCAN+rVV10", "program": "dft", "energy_above_hull_meV_per_atom": 13, "magnetic_order": "none"}, "notes_on_the_results": {"notes": ["The parameters are for atoms at rest. Velocities are for the γ ray of 77.3 keV. The splitting has the sign of eQVzz, for the ground level's tabulated quadrupole moment Q of +547 mb (Stone, IAEA, INDC(NDS)-0833, 2021).", "At Au the isomer shift comes out as −1.08 mm/s.", "By Löwdin's projections in the DFT code, Au's d orbitals hold 9.77 electrons, and dxy + dx²−y² − (dxz + dyz)/2 − dz² is −0.01, with z along the axis of Vzz. These counts move charge from anions to cations, so they compare only between sites with like neighbours, and to about 0.03 electron. A positive imbalance makes Vzz more positive, but uneven p orbitals, which aren't counted, often outweigh it.", "The isomer shift is against a source in Pt, from the density at the nucleus by a straight line that is fitted to the measured shifts of 12 sites. It misses those by nearly a fifth of their range, so the shift isn't given as a value."]}, "run_times": {"this_property": ["r²SCAN+rVV10 single point with electric field gradients (12 atoms, 100 k-points): 42 s on 4 vCPUs (Intel Xeon).", "r²SCAN+rVV10 single point (12 atoms, 100 k-points): 14 s on 16 vCPUs (AMD EPYC).", "Together these used 6.5 vCPU-minutes."]}}